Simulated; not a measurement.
{"formula": "Tl4Ag6S5", "space_group": "P31m", "property": "electric field gradients and quadrupole couplings", "method": {"name": "r²SCAN+rVV10", "program": "dft", "known_error": "In our tests on 74 crystals, 83 quadrupole couplings of various elements lay typically 10% from the measured ones, and within 25% four times in five, though small ones can be far off."}, "notes": ["The gradients are for atoms at rest. Vzz is the tensor's principal value of largest size. A coupling is the size of eQVzz/h, for the isotope's tabulated quadrupole moment Q (Stone, IAEA, INDC(NDS)-0833, 2021). A site's number counts its element's sites in the structure's order.", "Spin–orbit coupling is left out, which can move the gradients at and beside Tl. In our tests it moved some heavy elements' by next to nothing, and Bi's in Bi₂Se₃ by over half.", "We haven't compared a gradient at Tl1 and Tl2 with measurement, so the known error doesn't cover it.", "The remaining notes are on the crystal's structure and ground state.", "r²SCAN+rVV10 puts Cu's and Ag's filled d levels too high, so such a compound's gap is typically 0.6 to 1.1 eV too narrow, and can close."], "caution": "Some of these results are doubtful; see the notes after them.", "structure": {"cell": {"a": 9.786, "c": 4.425}, "sites": [["Tl", "1a", 0, 0, 0], ["Tl", "3c", 0.3811, 0, 0.5214], ["Ag", "6d", 0.1689, 0.7144, 1.0667], ["S", "2b", "1/3", "2/3", 0.7403], ["S", "3c", 0.7498, 0, 0.4071]], "relaxed_in": "r²SCAN+rVV10", "starting_structure": "a calculated one, made by putting other elements into a structure from the Materials Project or the Crystallography Open Database and relaxing it with the learned potential PET-OMat"}, "values": {"sites": {"Tl1": {"Vzz_1e21_V_per_m2": -5.75, "asymmetry": 0.0}, "Tl2": {"Vzz_1e21_V_per_m2": 9.32, "asymmetry": 0.89}, "Ag": {"Vzz_1e21_V_per_m2": -19.9, "asymmetry": 0.29}, "S1": {"Vzz_1e21_V_per_m2": 0.35, "asymmetry": 0.0, "Vzz_axis": "along c", "isotope": "33S", "quadrupole_coupling_size_MHz": 0.586, "highest_NQR_line_MHz": 0.293}, "S2": {"Vzz_1e21_V_per_m2": -6.75, "asymmetry": 0.51, "Vzz_axis": "at 89° to its shortest bond (to Ag)", "isotope": "33S", "quadrupole_coupling_size_MHz": 11.3, "highest_NQR_line_MHz": 5.9}}}, "ground_state": {"method": "r²SCAN+rVV10", "program": "dft", "energy_above_hull_meV_per_atom": 70, "magnetic_order": "none"}, "notes_on_the_results": {"notes": ["By Löwdin's projections, S1's p orbital along the axis of Vzz holds 1.62 electrons, and the two across it 1.57 each on average; S2's p orbital along the axis of Vzz holds 1.68 electrons, and the two across it 1.53 each on average. These counts move charge from anions to cations, so they compare only between sites with like neighbours, and to about 0.03 electron. In our tests an imbalance of under 0.2 electron followed the gradient poorly.", "Where the asymmetry is near 1, Vzz's sign and axis say little.", "The remaining notes are on the crystal's structure and ground state.", "The crystal's relaxation moved far from the starting structure."]}, "run_times": {"this_property": ["r²SCAN+rVV10 single point with electric field gradients (15 atoms, 144 k-points): 57 s on 4 vCPUs (Intel Xeon).", "r²SCAN+rVV10 single point (15 atoms, 144 k-points): 86 s on 4 vCPUs (Intel Xeon).", "Together these used 9.5 vCPU-minutes."]}}